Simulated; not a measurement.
{"compound": "C6H12BNO3", "formula": "C6H12BNO3", "g_per_mol": 157.0, "smiles": "C1C[N+]23CCO[B-]2(O1)OCC3", "crystal": "The start is a measured structure (Alexander A. Korlyukov et al., 2002, doi:10.1021/ic010842e; COD 4318538). As it's used here, it's in Pca2_1 and is made of molecules, with 4 C6H12BNO3 in a primitive cell.", "method": "Plane-wave PAW DFT in VASP 6.6.1, at 520 eV, without spin–orbit coupling. rev-vdW-DF2 relaxed the crystal, with its cell and in its starting symmetry unless a mode at Γ proved clearly unstable, and the free molecule. r²SCAN-D4, r²SCAN+rVV10 and, in all but the dearest crystals, PBE0-D4 are single points on those structures. The compound is taken to stay this crystal and to evaporate whole: melting, other crystal forms, the loss of a ligand and decomposition weren't calculated, so a value doesn't show that it can be sublimed. Each molecule is in a cube that keeps it over 9 Å from its images, with a dipole correction. The crystal's k-mesh is 3×2×2 for its energies, in a primitive cell of 6.5×9.6×11.2 Å. PBE0's exact exchange is cut off at 7 Å in both phases. No larger or smaller molecule was tried in the vapour. Every method shares rev-vdW-DF2's harmonic vibrations. The crystal has no thermal expansion or disorder, which overstates the entropy of sublimation and the pressure. The gas is ideal, with one conformer and any mirror image. Above its melting point the real pressure is the liquid's, which is lower. The vibrations come from finite differences, of 0.007 Å in the gas and 0.007 Å in the crystal, in a cell of 184 atoms at one k-point, with Phonopy and no dipole–dipole correction. Imaginary modes count as real, and none as under 8 cm⁻¹.", "known_errors": ["In a check against measurements, rev-vdW-DF2 met our marks for enthalpies and temperatures, but missed our mark for changes between like compounds. They're mostly halides, carbonyls, cyclopentadienyls and β-diketonates, with no amide or alkoxide. Some vibrations, single points and gases' shapes were redone after its first scores.", "On 69 measured crystals the enthalpy's mean error was 13% in rev-vdW-DF2, 13% in r²SCAN-D4, 19% in r²SCAN+rVV10 and 11% in PBE0-D4, with biases of +8%, +3%, +17% and +3%. Part of that is the measurements', as two of one compound differ by 13% on average, in the 39 that have several. In rev-vdW-DF2 the change between 92 like pairs was off by 14 kJ/mol (81% of its mean size), with the right sign in 40 of the 53 changes of 10 kJ/mol or more.", "On 29, the kelvins at which a measured pressure is reached were off by 8%, 12%, 8% and 12%, in that order of methods, and the pressures by a mean 1.0, 1.6, 1.0 and 1.7 powers of ten. For the 16 metal-organics, hypothetical packings included, log10 of the calculated pressure over the measured one averaged +1.2, +1.9, +0.1 and +2.4, and 9 M(acac)3's entropies of sublimation were 12 to 20% too high, which r²SCAN+rVV10's high enthalpies offset.", "Hypothetical packings were off by 24% in 25 enthalpies and 15% in 6 temperatures, in rev-vdW-DF2. The worst temperature, ZrBr4's, was off by -44%.", "A second DFT program, our DFT code, repeated 44 early crystals' static energies on the same structures. It differed by a mean 1.5% in r²SCAN+rVV10, but was always lower in rev-vdW-DF2: by 4 to 7% for compounds with carbon, and by up to 18% for halides.", "In small crystals, 680 eV (six tested) or finer grids (five) moved the static energies by 0.6% at most. Another 3 Å on the least vacuum and the mesh's least repeat (eleven) moved them by up to 0.3%, or 2% in SbI3. A larger cell for the vibrations moved six crystals' entropies by up to 1.6%, and their lowest optical modes by up to 7%, but in 39 whose first cell had forces of over 0.04 eV/Å it moved the entropy by up to 6%, and in 17 of those a low mode by 10 to 58%. ", "For a random 30 early molecules of over 35 atoms, a longer search of the gas's shapes, from another seed, gained at most 0.6 kJ/mol (0.3% of the static energy). "], "spin": {"net_unpaired_electrons": "0", "about": "No other spin of the crystal's own molecule was calculated."}, "sublimation": [{"change": "C6H12BNO3, crystal → C6H12BNO3, gas", "static_energy_kJ_per_mol": {"rev-vdW-DF2": 124.3, "r²SCAN-D4": 117.3, "r²SCAN+rVV10": 130.2, "PBE0-D4": 112.3, "range": "17.9 kJ/mol, 15% of their mean size"}, "enthalpy_at_298_K_kJ_per_mol": {"rev-vdW-DF2": 117.4, "r²SCAN-D4": 110.3, "r²SCAN+rVV10": 123.2, "PBE0-D4": 105.4, "range": "17.8 kJ/mol, 16% of their mean size"}, "entropy_at_298_K_and_1_bar_J_per_mol_K": 197, "zero_point_change_kJ_per_mol": -5.5}], "vapour_pressure_over_the_crystal": {"°C": [25, 150, 200, 250], "log10_Pa": {"r²SCAN-D4": [-4.1, 1.6, 3.0, 4.2], "r²SCAN+rVV10": [-6.3, 0.0, 1.6, 2.9], "PBE0-D4": [-3.2, 3.6, 4.7]}, "K_at_which_it_is_133_Pa_(1_Torr)": {"rev-vdW-DF2": 469, "r²SCAN-D4": 440, "r²SCAN+rVV10": 492, "PBE0-D4": 420, "range": "72 K, 16% of their mean size"}}, "parts_of_the_first_static_energy_kJ_per_mol": {"parting_the_rigid_molecules_in_rev-vdW-DF2": 132.3, "their_relaxing_in_the_gas_in_rev-vdW-DF2": -8.0, "the_D4_term_of_r²SCAN-D4": 45.9, "the_D4_term_of_PBE0-D4": 75.7}, "in_rev-vdW-DF2": {"mean_bonds_Å": {"measured": {"B–O": 1.45, "B–N": 1.676}, "relaxed_crystal": {"B–O": 1.456, "B–N": 1.681}, "gas": {"B–O": 1.436, "B–N": 1.789}}, "crystal": {"density_g_per_cm3": 1.493, "short_contacts_between_molecules_Å": {"O···H": 2.32, "B···H": 2.81, "C···H": 2.77}, "lowest_optical_modes_at_Γ_cm-1": "37 50 57 60 62 68 71 78 84 87 89 92", "space_group": "Pca2_1", "hall_symbol": "P 2c -2ac", "cell_Å_and_degrees": [11.205, 6.511, 9.57, 90.0, 90.0, 90.0], "fractional_sites": "O 0.1179 0.9950 0.2412; O 0.0366 0.6458 0.2253; O 0.2297 0.7287 0.1156; N 0.0439 0.8649 0.0160; C 0.1110 0.1575 0.1405; C 0.9190 0.6757 0.1698; C 0.2156 0.6597 0.9745; C 0.0161 0.0878 0.0359; C 0.9381 0.7260 0.0151; C 0.1342 0.8190 0.9058; B 0.1145 0.8021 0.1650; H 0.1981 0.1770 0.0870; H 0.0884 0.3042 0.1914; H 0.8647 0.5362 0.1840; H 0.8734 0.8051 0.2234; H 0.1741 0.5047 0.9713; H 0.3029 0.6514 0.9222; H 0.0155 0.1697 0.9354; H 0.9263 0.0992 0.0826; H 0.9624 0.5862 0.9567; H 0.8626 0.8006 0.9620; H 0.0916 0.7674 0.8086; H 0.1858 0.9593 0.8841"}, "gas": {"C6H12BNO3": {"search": "The learned potential OrbMol-v2 relaxed 8 shaken starts, with any groups turned, and no other isomer tried. DFT relaxed the shape that it has in the crystal's start, and the potential's lowest. They ended within 0.3 kJ/mol.", "dipole_D": 6.27, "symmetry_within_0.3_Å": {"symmetry_number": 3, "is_chiral": true}, "lowest_modes_cm-1": "136 194 194 283 305 305 400 416 416 515 531 531", "structure_Å": "O -0.715 0.928 1.377; O 1.464 -0.136 1.051; O 0.699 1.587 -0.508; N -0.393 -0.645 -0.520; C -1.930 0.744 0.673; C 1.060 -1.487 1.182; C 0.971 0.908 -1.722; C -1.789 -0.627 -0.014; C 0.413 -1.842 -0.170; C -0.186 -0.095 -1.884; B 0.374 0.614 0.495; H -2.084 1.543 -0.080; H -2.777 0.760 1.376; H 1.934 -2.122 1.393; H 0.330 -1.610 2.008; H 1.944 0.378 -1.676; H 1.005 1.627 -2.555; H -2.515 -0.808 -0.822; H -1.885 -1.422 0.739; H 1.199 -1.954 -0.930; H -0.203 -2.755 -0.153; H 0.005 -0.894 -2.618; H -1.099 0.446 -2.172"}}}, "notes_on_the_results": {"doubts": ["In the gas B–N is over 6% from the crystal's length, so the molecule's own bonding changes as it leaves."]}, "run_times": ["r²SCAN single point on a molecule, to choose its spin, in VASP (23 atoms): 42 s on 16 vCPUs (AMD EPYC).", "rev-vdW-DF2 relaxation of a crystal and its cell in VASP (92 atoms): 235 s on 16 vCPUs (Intel Xeon).", "rev-vdW-DF2 force constants of a crystal by finite differences in VASP, 2 runs (184 atoms): 4,041 to 5,097 s each on 16 vCPUs (AMD EPYC, Intel Xeon).", "phonons and free energies from the force constants, in Phonopy (92 atoms): 5 s on 4 vCPUs (Intel Xeon).", "single points on a crystal, up to r²SCAN+rVV10, in VASP (92 atoms): 189 s on 16 vCPUs (Intel Xeon).", "single points on a crystal, up to PBE0, in VASP (92 atoms): 1,999 s on 16 vCPUs (Intel Xeon).", "rev-vdW-DF2 single point on a molecule in its crystal's shape, in VASP (23 atoms): 84 s on 16 vCPUs (Intel Xeon).", "a search of a molecule's shapes, with the learned potential OrbMol-v2 (23 atoms): 17 s on 8 vCPUs (AMD EPYC).", "rev-vdW-DF2 relaxation of a molecule in VASP, 2 runs (23 atoms): 275 to 317 s each on 16 vCPUs (AMD EPYC).", "rev-vdW-DF2 force constants of a molecule by finite differences in VASP (23 atoms): 1,413 s on 16 vCPUs (AMD EPYC).", "single points on a molecule, up to r²SCAN+rVV10, in VASP (23 atoms): 173 s on 16 vCPUs (AMD EPYC).", "single points on a molecule, up to PBE0, in VASP (23 atoms): 131 s on 16 vCPUs (Intel Xeon)."]}